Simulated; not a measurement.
{"formula": "FeNiP", "space_group": "P-62m", "property": "vacancy", "of": {"defect": "P vacancy", "site": ["P", "2d", "1/3", "2/3", 0.5], "charge": 0}, "method": {"name": "r²SCAN supercell, relaxed in a fixed cell", "program": "dft", "known_error": "In 25 pure metals the vacancy's energy was 0.3 eV from the measured one on average and up to 1.1 eV off; no alloy or metallic compound was checked, and of magnetic compounds only two oxides, whose O vacancies were 0.3 and 0.9 eV too high."}, "notes": ["It is in an antiferromagnetic supercell of 108 atoms that repeats every 11.6 Å.", "In the compound the chemical potential of P is at most its element's, and wherever it is lower, the vacancy costs less by as much.", "An element's sites are numbered in the order in which the structure lists them.", "The remaining notes are on the crystal's structure and ground state.", "A real form can lie above another if it is made at high pressure or temperature. DFT can also misrank two forms, as r²SCAN puts rutile above anatase, and hcp Co above bcc.", "r²SCAN puts the magnetic metals Cr, Fe and Co too low in energy beside many of their compounds, so one that has been made can seem unstable, most of all where that element is among its competing phases.", "r²SCAN can give a metal moments that are too large, or that the real one lacks, and can choose the wrong order."], "caution": "The crystal's structure or ground state is in some doubt; see the notes after the results.", "structure": {"cell": {"a": 5.809, "c": 3.464}, "sites": [["Fe", "3f", 0.4056, 0, 0], ["Ni", "3g", 0.7452, 0, 0.5], ["P", "1a", 0, 0, 0], ["P", "2d", "1/3", "2/3", 0.5]], "relaxed_in": "r²SCAN", "starting_structure": "a calculated one from the Materials Project"}, "values": {"formation_energy_with_its_atom_put_in_its_element_eV": 2.27, "the_same_with_no_atom_moved_eV": 2.44, "element_as": "black P (space group Cmce; measured enthalpies usually start from red P or else from white P, which lies higher)", "change_of_net_moment_muB": 0.1}, "ground_state": {"method": "r²SCAN", "program": "dft", "energy_above_hull_meV_per_atom": 12, "magnetic_order": "antiferromagnetic"}, "notes_on_the_results": {"notes": ["Of the sites that DFT relaxed, the cheapest is P2.", "Relaxing moves the nearest atoms: 3 Ni by 0.01 Å inwards; 6 Fe by 0.01 Å inwards on average.", "A learned potential (PET-OMat) gave DFT its first guesses, and found no other low minimum by pushing the atoms around this vacancy. Also relaxed: P1, 0.06 eV higher (its largest move is Fe's 0.13 Å).", "The remaining notes are on the crystal's structure and ground state.", "The crystal lies 12 meV per atom above another structure of this formula, one built by analogy with a form of FeCoP, in space group Pnma.", "In its magnetic order, a distortion strains the crystal by up to 0.4% and shifts atoms by up to 0.02 Å, which is averaged out in the structure that is given."]}, "run_times": {"this_property": ["The learned potential PET-OMat, relaxations of a supercell with a vacancy (107 atoms, 2 defect positions): 97 s on 16 vCPUs (Intel Xeon).", "r²SCAN relaxation in a fixed cell, 3 runs (16 k-points, spin-polarised, 5 steps): from 3.8 min (107 atoms) to 9.1 min (108 atoms) on 16 vCPUs (Intel Xeon), summing to 20 min.", "r²SCAN single point, 5 runs (spin-polarised): from 19 s (18 atoms, 750 k-points) to 20 min (107 atoms, 5×5×5 k-mesh) on 16 vCPUs, summing to 42 min.", "r²SCAN single point (18 atoms, 96 k-points, spin-polarised): 32 s on 4 vCPUs (Intel Xeon).", "Together these used 17 vCPU-hours.", "Its runs, timed or not, include those on the perfect crystal, but not any shared ones behind its element's energy."]}}